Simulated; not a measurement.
{"formula": "BaBiO2(NO3)", "space_group": "Cm", "property": "Pockels effect", "method": {"name": "r²SCAN perturbation theory for χ⁽²⁾, the Raman tensors, the Born charges and the vibrations at Γ, in a clamped cell at 0 K and at low optical frequency", "program": "The DFT code, with our own scripts for combining those by Veithen, Gonze and Ghosez's formula", "known_error": "The error of these figures isn't known, since our tests against measurement counted no such run."}, "notes": ["Where a cation has a lone pair, as Pb, Bi and Sn can, r²SCAN can greatly overstate the polar distortion, as it did in PbTiO₃ and Sn₂P₂S₆.", "The values leave out spin–orbit coupling."], "caution": "The crystal's structure or ground state is in some doubt; see the notes after the results.", "structure": {"cell": {"a": 5.741, "b": 15.435, "c": 6.007, "beta": 89.42}, "sites": [["Ba", "4b", 0, 0.1521, 0], ["Bi", "4b", 0.0066, 0.3138, 0.4985], ["N", "2a", 0.0237, 0, 0.5332], ["N", "2a", 0.5406, 0, 0.0296], ["O", "2a", -0.0719, 0, 0.7236], ["O", "2a", 0.7212, 0, 0.1454], ["O", "4b", 0.071, 0.0705, 0.4418], ["O", "4b", 0.2577, 0.2503, 0.7216], ["O", "4b", 0.2558, 0.2486, 0.2758], ["O", "4b", 0.4527, 0.0707, -0.0281]], "relaxed_in": "r²SCAN", "starting_structure": "a calculated one from the Materials Project"}, "values": {"largest_r_pm_per_V": null, "largest_n3r_pm_per_V": null, "largest_n3r_over_the_permittivity_along_the_field_pm_per_V": null}, "ground_state": {"method": "r²SCAN", "program": "dft", "energy_above_hull_meV_per_atom": 0, "magnetic_order": "none"}, "notes_on_the_results": {"notes": ["This run failed a check, so its figures are only in these notes, as calculated, and aren't given as values. A polar vibration, at 15 cm⁻¹, is too near zero to tell whether the crystal would distort, since for such a vibration a real frequency under 32 cm⁻¹ can't be told from an imaginary one. That vibration's kinetic energy is 91% O. The polar vibrations' springs are so weak, above all that of the one at 15 cm⁻¹, that an error of 0.06 eV/Å² in the force constants could change the result by more than a quarter.", "The electrons' response keeps r²SCAN's own gap, which is about 2.5 eV on its k-mesh, though a mesh can miss the band edges. The cell is clamped, as above its acoustic resonances, so the part that a piezoelectric strain adds is left out.", "r in pm/V, with its electrons' and its ions' parts in brackets, and x, y and z along a, b and c: r₆₂ = +6.46 (−0.82, +7.28), r₄₂ = +5.88 (+1.06, +4.82), r₂₁ = +1.91 (−0.90, +2.81), r₃₃ = −1.67 (+0.25, −1.92), r₁₃ = +0.57 (+0.11, +0.46), r₅₃ = −0.52 (+0.22, −0.74), and the other independent entries are smaller.", "The largest coefficient for any polarisation of the light and direction of the field is 8.79 pm/V, for light polarised at θ = 62° from z and φ = 54° from x, and a field at θ = 88° from z and φ = −95° from x. The clamped permittivity along that field is 16.2.", "Of that coefficient, taken as positive, the electrons give +0.04 pm/V and the ions +8.75. The ions' largest parts come from the vibrations at 15 cm⁻¹ (+10.1 pm/V, with its kinetic energy 91% on O) and 33 cm⁻¹ (−1.98 pm/V, with 90% on O). With the force constants stiffer by an assumed error of 0.06 eV/Å², the largest r would be about 1.47 pm/V. With them as much softer, it could change far more.", "The electrons' refractive index n at low frequency is 1.797 for light polarised at θ = 1° from z and φ = 180° from x; 1.812 along b; 1.907 along a (x lies along a, and z is normal to a and b). A field E changes the refractive index n by −n³rE/2.", "The product n³r reaches 54.4 pm/V, for about the same light and field as r.", "The ratio of n³r to the clamped permittivity along the field reaches 3.36 pm/V, for about the same light and field as r.", "The remaining notes are on the crystal's structure and ground state.", "The crystal's relaxation moved far from the starting structure.", "Without spin–orbit coupling, a wide gap in r²SCAN of an oxide of Bi is typically within about 10% of the measured edge of absorption."]}, "run_times": {"this_property": ["r²SCAN DFPT Raman tensors and χ⁽²⁾ with their ground state (16 atoms, 4×4×4 k-mesh, 5×5×5 k-mesh for the density and further k-points of its own for the field's response): 2.6 min on 16 vCPUs (Intel Xeon).", "r²SCAN DFPT Γ-point phonons, permittivity and Born charges with their ground state (16 atoms, 60 k-points, further k-points of its own for the field's response): 72 s on 16 vCPUs (Intel Xeon).", "Together these used 61 vCPU-minutes."]}}